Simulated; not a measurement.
{"material": "amorphous As₄₁Te₅₉", "family": "selector and phase-change alloys", "design": {"base": "Te", "second": "As", "second_percent": 41, "third": null, "third_percent": 0, "fourth": null, "fourth_percent": 0}, "nominal_atomic_percent": {"As": 41.0, "Te": 59.0}, "method": "One cell of this glass. A learned potential (a NEP) made a melt of about 100 atoms at 1400 K. The DFT code then cooled it on r²SCAN+rVV10's own forces, from 1200 to 300 K at 14 K/ps under 0.3 GPa, at Γ, with large-core PAW datasets, a cutoff of 300 eV, a smearing of 0.15 eV, steps of 12 fs and a loose convergence of the electrons. It then relaxed the atoms and the volume at 0 K, with its usual datasets. One cell's values scatter about the glass's. The load was chosen to bring six trial glasses near their measured densities when a learned potential cooled them. So fast a quench leaves more disorder than a real glass has, and the composition may really crystallise or unmix. The DFT code calculated the cells in r²SCAN+rVV10 at Γ, without spin. A cell counts as relaxed if no force is over 0.15 eV/Å. A learned potential proposes how the ions follow a strain or a field, and directions in which it slides are pinned. That can leave one cell's modulus a fifth too high. The moduli are Voigt's averages, an upper bound. Neighbours are counted within 0.4 Å of the sum of their covalent radii but not across four-membered rings, and their means are over the atoms. The mean bond length averages each kind of bond's median. The formation energy is from the elements' crystals, in the same build and at the same cutoff but on their own k-meshes, with no correction. The electrons' responses are plain r²SCAN's. ε∞ and the Born charges are by perturbation theory, on a shifted 2×2×2 mesh. The spectrum is the DFT code's, of independent electrons on a 2×2×2 mesh, with the empty bands raised by HSE06's shift. Tauc's line is fitted where α is 100,000 to 400,000 per cm. The index is at 1550 nm, from that spectrum alone. The index leaves out the defects' absorption, below the Tauc gap or under 0.25 eV in r²SCAN. From that cut up to the foot of the range of Tauc's fit, or to 0.2 eV above the cut if that is higher, ε₂ is capped by a curve of Tauc's form, (1 − cut/E)², which is scaled to meet the spectrum there, so that ε₂ falls to zero with no step. That shape is a choice. The cut, and the share of ε₂ that the cap keeps, are the whole glass's. A nearly gapless cell's index can be a fifth from the others'. In plain r²SCAN this cell's gap is 0.70 eV at Γ, but 0.57 eV on the spectrum's mesh, so a gap at Γ overstates its band gap.", "check_against_measurements": "None of these values has been checked against measurements.", "atoms_in_the_cell": {"As": 42, "Te": 60}, "density_g_per_cm3": 5.215, "youngs_modulus_gpa": null, "mean_coordination": 2.51, "mean_bond_length_angstrom": 2.649, "formation_energy_ev_per_atom": 0.117, "static_dielectric_constant": 21.842, "refractive_index": 3.994, "tauc_gap_ev": 0.827, "bulk_modulus_gpa": null, "shear_modulus_gpa": null, "electronic_dielectric_constant": 14.517, "hse06_gap_between_levels_at_gamma_ev": 1.012, "failures": [], "structure_relaxed_by_dft": {"cubic_cell_side_angstrom": 15.096, "positions_angstrom": {"As": [[11.675, 6.076, 2.688], [7.328, 8.575, 8.721], [0.582, 9.864, 2.149], [6.865, 4.822, 13.151], [5.141, 13.404, 3.501], [4.483, 1.992, 14.305], [10.733, 9.715, 1.302], [3.589, 5.741, 3.99], [4.774, 11.05, 9.907], [4.887, 8.282, 12.265], [0.102, 2.064, 12.443], [14.07, 5.223, 7.028], [10.009, 11.513, 12.513], [4.108, 9.962, 2.47], [8.527, 8.747, 1.892], [9.107, 6.382, 11.075], [3.418, 10.032, 4.869], [6.071, 11.473, 2.297], [3.609, 0.672, 6.431], [5.392, 3.921, 11.326], [6.342, 11.688, 6.708], [6.518, 3.246, 15.014], [12.152, 2.852, 2.424], [10.514, 2.783, 9.259], [4.24, 12.288, 5.525], [7.859, 1.426, 13.933], [14.971, 0.783, 2.099], [0.135, 6.341, 5.157], [5.311, 9.74, 7.869], [2.347, 11.543, 1.739], [11.672, 0.436, 2.853], [14.073, 2.727, 0.838], [0.925, 11.448, 10.693], [2.783, 2.571, 0.901], [10.052, 0.416, 6.446], [11.707, 5.638, 0.244], [8.884, 1.039, 8.572], [6.68, 12.934, 12.979], [4.801, 1.529, 8.484], [11.538, 8.685, 9.304], [13.125, 14.656, 1.055], [11.417, 13.804, 7.619]], "Te": [[10.22, 11.675, 6.611], [14.343, 12.141, 8.779], [2.312, 13.631, 7.228], [14.694, 5.815, 12.592], [9.593, 0.015, 1.317], [7.903, 1.313, 3.057], [0.714, 4.194, 3.765], [7.303, 14.294, 4.732], [1.604, 2.341, 6.806], [7.396, 6.245, 6.075], [3.669, 1.591, 3.166], [0.088, 14.827, 8.904], [8.347, 10.927, 14.423], [10.243, 6.449, 8.669], [9.076, 6.434, 3.052], [4.905, 10.343, 13.933], [9.69, 7.076, 14.613], [10.504, 11.815, 2.93], [12.429, 8.528, 2.933], [3.219, 3.552, 12.61], [14.131, 2.972, 10.216], [7.835, 10.389, 3.922], [7.027, 2.495, 7.415], [6.649, 1.492, 11.43], [8.863, 13.79, 11.679], [13.531, 14.193, 6.122], [2.348, 11.354, 14.178], [1.222, 5.221, 10.389], [13.6, 11.264, 14.562], [2.056, 7.671, 1.706], [11.862, 6.259, 5.972], [9.888, 10.787, 9.201], [10.323, 3.385, 0.629], [2.506, 6.584, 6.273], [7.231, 9.214, 11.297], [12.988, 9.117, 7.181], [11.839, 13.121, 13.473], [0.796, 10.461, 4.692], [12.862, 1.899, 13.708], [13.284, 12.276, 2.232], [5.844, 13.236, 8.799], [0.846, 14.735, 11.69], [14.722, 7.203, 8.663], [9.463, 3.688, 11.532], [0.23, 5.582, 1.359], [1.737, 0.22, 0.354], [6.16, 6.213, 8.57], [11.995, 0.956, 10.376], [5.161, 3.618, 4.262], [14.233, 9.844, 11.756], [0.677, 8.196, 13.451], [2.444, 10.018, 9.087], [5.464, 6.75, 14.297], [10.181, 3.986, 5.672], [6.53, 14.563, 15.072], [5.658, 7.43, 4.256], [12.179, 1.937, 6.134], [11.007, 7.763, 12.262], [3.555, 3.906, 8.03], [4.772, 14.528, 11.667]]}}, "notes_on_the_results": {"why_null": "Values of youngs_modulus_gpa, bulk_modulus_gpa and shear_modulus_gpa that aren't known to be sound are left out."}, "run_times": ["melt and quench on a learned NEP in LAMMPS, and an anneal on PET-MAD-S 1.6, of which only 4 hot melts are used here, 6 runs (98 to 102 atoms): 855 to 1,251 s each on 4 vCPUs (AMD EPYC, Intel Xeon).", "r²SCAN+rVV10 dynamics in the DFT code, for one of a quench's four stages, 16 runs (98 to 102 atoms): 151 to 280 s each on one H100.", "r²SCAN+rVV10 relaxation, 4 runs (98 to 102 atoms): 379 to 721 s each on 8 vCPUs (Intel Xeon).", "r²SCAN optical spectrum and HSE06 levels in the DFT code, 4 runs (98 to 102 atoms): 221 to 504 s each on 16 vCPUs (AMD EPYC, Intel Xeon).", "r²SCAN+rVV10 elastic constants in the DFT code, with the ions' moves proposed by the learned potential PET-MAD-S 1.6, 4 runs (98 to 102 atoms): 190 to 424 s each on 16 vCPUs (AMD EPYC, Intel Xeon).", "r²SCAN response to a field in the DFT code, 4 runs (98 to 102 atoms): 23 to 33 s each on one H100.", "r²SCAN+rVV10 force constants in the DFT code, along moves proposed by the learned potential PET-MAD-S 1.6, 4 runs (98 to 102 atoms): 171 to 364 s each on 16 vCPUs (AMD EPYC, Intel Xeon)."]}